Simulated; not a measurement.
{"material": "Pbam Y₄C₅(010) on P6₃/mmc V₂AlC(0001)", "family": "joints between two conductors", "design": {"substrate": "V2AlC", "film": "Y4C5", "fit": 1}, "method": "One abrupt interface between two stoichiometric slabs in vacuum, at 0 K, with the film strained to the substrate. Indices are on the axes of each space group's standard setting. Each crystal was relaxed beforehand in r²SCAN+rVV10 in VASP. The learned potential PET-MAD ranked its faces and endings, and with D3 chose the arrangement, and but for magnetic metals and some other magnets set the film's thinning and inner displacements and each slab's far face, which DFT holds as they are. r²SCAN+rVV10 in our DFT code (PAW, 480 eV, dipole correction) relaxed up to 6 Å on each side of the interface, and the same atoms of each slab alone, for up to three pairs of endings. The values are those of the pair with the highest work of separation less the cost of its two cuts, which is the potential's less what the bare slabs gain in DFT.", "check_against_measurements": {"summary": "The works were compared with published values for 30 pairs. The 6 pairs of solid elements, whose values rest on estimated surface energies, were 0.27 J/m² off (root mean square), but the 24 of a metal on a carbide, nitride or boride, mostly measured as liquid drops and then raised by 28% (the median by which the solid metals' calculated surface energies exceed their liquids' measured surface tensions), were 1.3 J/m² too high on average, and their differences hardly beat predicting none (1.15 against 1.26 J/m²). The work functions of 41 faces, nearly all of elements, were 0.31 eV off, and 0.11 eV too low on average. Works between other compounds, and the distance, are unchecked. About a fifth of the library was added after this comparison: most of its magnets, ordered alloys and semimetals, every crystal of over 24 atoms, and those with Pr, Nd or a noble gas.", "properties": {"work of separation": {"bar": "missed, with an error in a change of 1.18 J/m², against a bar of 0.45 and 1.44 for predicting no change", "least_change_taken_as_resolved": "1.45 J/m²"}, "contact potential": {"bar": "missed, with an error in a change of 0.41 eV, against a bar of 0.30 and 0.82 for predicting no change", "least_change_taken_as_resolved": "0.45 eV"}}}, "warnings": ["Nothing tests how far the two crystals would react in time, or whether this interface could be grown. Other faces, endings or oxygen contents can give very different values."], "caution": "Some of these results are doubtful; see the notes after them.", "substrate": {"formula": "V2AlC", "space_group": "P6_3/mmc", "lattice_lengths_A": [2.88, 2.88, 13.097], "face": "(0001)", "cells_in_the_ending": 1, "outer_planes_before_relaxing": "V, C at 1.1 Å, V at 2.3 Å", "on_the_relaxed_bare_face": "each element's outermost atom lies at a depth of 0.0 Å for V, 1.0 Å for C and 4.4 Å for Al", "bare_work_function_eV": 4.9}, "film": {"formula": "Y4C5", "space_group": "Pbam", "lattice_lengths_A": [6.567, 11.939, 3.661], "face": "(010)", "cells_in_the_ending": 1, "outer_planes_before_relaxing": "C, Y at 0.5 Å, C at 0.9 Å, C at 1.3 Å", "on_the_relaxed_bare_face": "each element's outermost atom lies at a depth of 0.0 Å for Y and 0.3 Å for C", "note": "The lattice lengths are the unstrained crystal's, and the bare levels the strained film's.", "bare_work_function_eV": 2.89}, "fit": "2 cells of Y₄C₅(010) on 7 of V₂AlC(0001), with [10-1] along [5-4-10], in 50.3 Å² and 92 atoms; the film is strained by +4.0% and +0.5% in the plane and −0.7% along its normal", "values": {"work_of_separation_J_per_m2": 4.29, "shortest_distance_across_A": 1.95, "contact_potential_eV": -2.02}, "standard_errors": {}, "definitions": {"work_of_separation_J_per_m2": "The energy to part the interface into two relaxed slabs, with the film still strained.", "shortest_distance_across_A": "The shortest distance between an atom of the substrate and one of the film.", "contact_potential_eV": "The film's work function less the substrate's, on the bare faces that join."}, "search": ["the learned potential PET-MAD, with D3's dispersion, relaxed 128 placings of 4 pairs of endings, and has a work of separation of 5.00 J/m² for this one", "V₂AlC ends, before relaxing and in one cell of its face, in V, C at 1.1 Å, V at 2.3 Å", "Y₄C₅ ends, before relaxing and in one cell of its face, in C, Y at 0.5 Å, C at 0.9 Å, C at 1.3 Å"], "other_endings": [], "bonding": "shortest distance across 1.95 Å (C–V, the film's atom first); contacts within 1.17 times their covalent radii and 0.7 Å of both atoms' shortest: C–V 21.9 per nm² at 1.95–2.52 Å, Y–V 4.0 per nm² at 2.79–2.89 Å", "structure": {"cell_A": [[-1.44, 7.482, 0.0], [-5.759, -4.988, 0.0], [0.0, 0.0, 35.84]], "symbols": "Al V C V Al V C V Al V C V Al V C V Al V C V Al V C V Al V C V Al V C V Al V C V Al V C V Al V C V Al V C V Al V C V Al V C V Y C Y C Y C C Y C Y C Y C Y C C Y C Y C Y C Y C C Y C Y C Y C Y C C Y C", "substrate_atoms": 56, "positions_from_the_learned_potential_A": [[-4.32, -0.83, 6.65], [-2.88, -1.66, 8.85], [-4.32, -2.49, 9.98], [-4.32, -0.83, 11.11], [-2.88, -1.66, 13.26], [-4.32, -0.84, 15.42], [-4.31, -2.49, 16.58], [-2.84, -1.55, 17.67], [-5.76, 1.67, 6.65], [-4.32, 0.83, 8.85], [-5.76, 0.0, 9.98], [-5.76, 1.67, 11.11], [-4.32, 0.83, 13.26], [-5.76, 1.67, 15.41], [-5.73, -0.03, 16.53], [-4.28, 0.88, 17.68], [-2.88, 1.67, 6.65], [-1.44, 0.83, 8.85], [-2.88, 0.0, 9.98], [-2.88, 1.67, 11.11], [-1.44, 0.83, 13.26], [-2.89, 1.65, 15.4], [-2.86, 0.01, 16.49], [-1.43, 0.82, 17.68], [-4.32, 4.16, 6.65], [-2.88, 3.33, 8.85], [-4.32, 2.5, 9.98], [-4.32, 4.16, 11.11], [-2.88, 3.33, 13.26], [-4.37, 4.16, 15.42], [-4.34, 2.49, 16.53], [-2.9, 3.41, 17.55], [-5.76, -3.32, 6.65], [-5.76, 3.33, 8.85], [-5.76, -4.98, 9.98], [-5.76, -3.32, 11.11], [-5.76, 3.33, 13.26], [-5.74, -3.33, 15.41], [-7.19, 2.49, 16.56], [-5.8, 3.29, 17.77], [-1.44, 4.16, 6.65], [-5.76, -1.66, 8.85], [-1.44, 2.5, 9.98], [-1.44, 4.16, 11.11], [-5.76, -1.66, 13.26], [-1.43, 4.16, 15.38], [-1.46, 2.47, 16.51], [-5.8, -1.78, 17.63], [-1.44, -0.83, 6.65], [-1.44, 5.82, 8.85], [-2.88, 4.99, 9.98], [-1.44, -0.83, 11.11], [-1.44, 5.82, 13.26], [-1.41, -0.83, 15.41], [-2.89, 5.01, 16.47], [-1.34, 5.76, 17.66], [-2.57, -0.63, 29.19], [-5.0, -0.8, 28.7], [-1.8, 4.14, 28.31], [-1.95, -1.42, 27.02], [-1.71, 1.2, 26.39], [-1.37, 3.71, 26.05], [-2.04, -1.32, 25.69], [-6.75, 1.2, 25.23], [-1.16, 3.48, 24.75], [-2.5, -0.82, 23.29], [-1.33, 6.66, 22.9], [-1.84, 4.27, 22.62], [-2.88, -0.37, 20.85], [-1.83, 6.99, 20.5], [-1.98, 4.46, 20.42], [-2.81, -0.48, 19.44], [-5.3, -0.61, 20.15], [-2.05, 4.3, 19.08], [-5.45, -3.13, 29.19], [-2.12, 1.69, 28.7], [-4.68, 1.65, 28.31], [-4.83, -3.91, 27.02], [-4.59, -1.29, 26.39], [-4.25, 1.21, 26.05], [-4.92, -3.81, 25.69], [-3.87, 3.7, 25.23], [-4.04, 0.99, 24.75], [-5.34, -3.33, 23.22], [-4.29, 4.1, 22.9], [-4.69, 1.74, 22.52], [-5.61, -3.05, 20.75], [-4.52, 4.56, 20.46], [-4.75, 2.13, 19.62], [-5.68, -3.06, 19.33], [-2.34, 2.01, 20.16], [-5.8, 1.53, 18.95]], "relaxed_positions_A": [[-4.32, -0.83, 6.65], [-2.88, -1.66, 8.85], [-4.32, -2.49, 9.98], [-4.32, -0.83, 11.11], [-2.88, -1.66, 13.26], [-4.3, -0.83, 15.43], [-4.29, -2.49, 16.58], [-2.83, -1.54, 17.73], [-5.76, 1.67, 6.65], [-4.32, 0.83, 8.85], [-5.76, 0.0, 9.98], [-5.76, 1.67, 11.11], [-4.32, 0.83, 13.26], [-5.76, 1.66, 15.39], [-5.73, -0.02, 16.52], [-4.31, 0.89, 17.67], [-2.88, 1.67, 6.65], [-1.44, 0.83, 8.85], [-2.88, 0.0, 9.98], [-2.88, 1.67, 11.11], [-1.44, 0.83, 13.26], [-2.89, 1.66, 15.41], [-2.87, 0.02, 16.52], [-1.42, 0.84, 17.65], [-4.32, 4.16, 6.65], [-2.88, 3.33, 8.85], [-4.32, 2.5, 9.98], [-4.32, 4.16, 11.11], [-2.88, 3.33, 13.26], [-4.36, 4.16, 15.42], [-4.34, 2.5, 16.52], [-2.9, 3.41, 17.56], [-5.76, -3.32, 6.65], [-5.76, 3.33, 8.85], [-5.76, -4.98, 9.98], [-5.76, -3.32, 11.11], [-5.76, 3.33, 13.26], [-5.73, -3.33, 15.4], [-7.18, 2.5, 16.54], [-5.78, 3.28, 17.76], [-1.44, 4.16, 6.65], [-5.76, -1.66, 8.85], [-1.44, 2.5, 9.98], [-1.44, 4.16, 11.11], [-5.76, -1.66, 13.26], [-1.43, 4.16, 15.38], [-1.46, 2.49, 16.5], [-5.79, -1.78, 17.63], [-1.44, -0.83, 6.65], [-1.44, 5.82, 8.85], [-2.88, 4.99, 9.98], [-1.44, -0.83, 11.11], [-1.44, 5.82, 13.26], [-1.42, -0.83, 15.41], [-2.88, 5.02, 16.47], [-1.32, 5.78, 17.67], [-2.61, -0.64, 29.27], [-5.04, -0.81, 28.78], [-1.84, 4.13, 28.39], [-1.98, -1.43, 27.1], [-1.74, 1.19, 26.47], [-1.4, 3.7, 26.13], [-2.08, -1.33, 25.77], [-6.79, 1.19, 25.31], [-1.2, 3.47, 24.83], [-2.53, -0.84, 23.37], [-1.39, 6.65, 23.0], [-1.85, 4.26, 22.68], [-2.9, -0.38, 20.9], [-1.85, 6.98, 20.56], [-2.03, 4.44, 20.47], [-2.82, -0.56, 19.51], [-5.33, -0.63, 20.13], [-2.12, 4.34, 19.12], [-5.49, -3.14, 29.27], [-2.16, 1.68, 28.78], [-4.72, 1.64, 28.39], [-4.86, -3.92, 27.1], [-4.62, -1.3, 26.47], [-4.28, 1.2, 26.13], [-4.96, -3.82, 25.77], [-3.91, 3.69, 25.31], [-4.08, 0.98, 24.83], [-5.37, -3.35, 23.29], [-4.31, 4.1, 22.99], [-4.72, 1.71, 22.57], [-5.62, -3.06, 20.77], [-4.55, 4.53, 20.52], [-4.78, 2.11, 19.64], [-5.68, -3.03, 19.34], [-2.35, 1.99, 20.13], [-5.83, 1.54, 18.98]], "largest_force_eV_per_A": 0.068}, "notes_on_the_results": {"warnings": ["Alone, the slab of Y₄C₅ has rearranged, moving an atom of C by 1.4 Å. Its bare levels are that slab's, and the work is measured against it."]}, "run_times": ["structure search with the learned potential PET-MAD and D3 (92 atoms): 271 s on 16 vCPUs (Intel Xeon).", "r²SCAN+rVV10 relaxation of a slab in our DFT code, 2 runs (56 to 92 atoms): 30 to 443 s each on 16 vCPUs (AMD EPYC, Intel Xeon).", "r²SCAN+rVV10 single point of a slab in our DFT code, 2 runs (56 to 92 atoms): 20 to 395 s each on 16 vCPUs (AMD EPYC, Intel Xeon).", "r²SCAN+rVV10 relaxation of a slab in our DFT code (36 atoms): 856 s on 16 vCPUs (Intel Xeon).", "r²SCAN+rVV10 single point of a slab in our DFT code (36 atoms): 165 s on 16 vCPUs (Intel Xeon)."]}